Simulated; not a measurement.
{"formula": "BaAgScS3", "space_group": "Pnma", "property": "point defect", "of": {"defect": "La on Ba's site"}, "method": {"name": "HSE06 supercell at one k-point, with the atoms held where r²SCAN left them after a search in PBEsol, and corrected for its size", "program": "VASP 6.6.1, with our DFT code for the band gap and the permittivities, and pydefect 0.10.1 for the correction"}, "notes": ["Charges from +1 to −1 were calculated, in a supercell of 72 atoms whose images lie 10.1 Å apart. There, at one mean-value k-point, away from Γ, VASP relaxed ten defect structures with PBEsol, and then, with r²SCAN, the best at each charge that the defect held. A relaxation stops, often at its first step in the second functional, once it is predicted to gain under 4 meV more in the first or 8 meV in the second, and that gain is counted. One that runs out of steps may have up to 50 meV left. The size correction (after Kumagai and Oba) uses a static permittivity of 13 to 20 by axis.", "Only the nearest neighbours are listed, so longer bonds may be left out.", "A shallow level's depth isn't the hybrid's own, since the model takes its mass and permittivity from the study in r²SCAN.", "The remaining notes are on the crystal's structure and ground state.", "r²SCAN puts Cu's and Ag's filled d levels too high, so such a compound's gap is typically 0.6 to 1.1 eV too narrow, and can close."], "caution": "Some of these results are doubtful; see the notes after them.", "structure": {"cell": {"a": 13.721, "b": 4.006, "c": 10.132}, "sites": [["Ag", "4c", 0.0047, 0.25, 0.0959], ["Ba", "4c", 0.2651, 0.25, 0.5464], ["Sc", "4c", 0.4837, 0.25, 0.838], ["S", "4c", 0.1073, 0.25, 0.8612], ["S", "4c", 0.136, 0.25, 0.2666], ["S", "4c", 0.4097, 0.25, 0.0684]], "relaxed_in": "r²SCAN", "starting_structure": "a calculated one from the Open Quantum Materials Database"}, "values": {"host_band_gap_eV": 1.88, "stable_charges": [1, 0], "transition_levels": [{"charges": "+1/0", "above_valence_band_eV": 1.84, "below_conduction_band_eV": 0.04, "kind": "shallow donor"}]}, "ground_state": {"method": "r²SCAN", "program": "our DFT code", "energy_above_hull_meV_per_atom": 22, "magnetic_order": "none"}, "notes_on_the_results": {"notes": ["VASP then ran HSE06 on two of the defect's structures and on the perfect cell, with the atoms held. Those are the states that were stable in r²SCAN or might become so, with any other spin that lay lowest in PBEsol but that neither of the two could hold, and the hybrid hasn't tested any other charge. The valence-band top is the perfect cell's highest level, moved by r²SCAN's step from its k-point to the true top, and the gap of 1.9 eV is HSE06's by our DFT code.", "As the Fermi level rises through the gap, the defect's charge goes from +1 to 0. (+1/0) is shallow: no deeper state of its electron was found, and a hydrogen-like model with a calculated band mass of 0.8 free-electron masses binds it by roughly 0.037 eV. No negative state was found to be stable in the gap.", "Counting from the valence-band top, the study from r²SCAN's energies, in the same gap, has (+1/0) shallow, about 0.037 eV from the conduction-band bottom by a hydrogen-like model.", "At a charge of +1, it has 7 S at 2.99 to 3.18 Å and 3 Ag at 3.53 to 3.76 Å, where Ba had 7 S at 3.13 to 3.34 Å and 3 Ag at 3.59 to 3.77 Å.", "In HSE06 some of the charge is in a band at a charge of 0, so that state is left out.", "Where La has a partly filled d or f shell, its levels are less sure, since its structures and spins come from semilocal functionals, and a hybrid too can misplace such a shell. At a charge of −1 the extra electrons spread widely from each of the search's usual starting structures that settled in PBEsol, whose conduction band lies too low. So four distorted starting structures were relaxed again at a k-point where that band lies 0.44 eV higher. None gave a settled structure with those electrons localised in the gap. A DX centre isn't ruled out.", "These further numbers aren't settled. A state at a charge of 0 isn't counted, since some of the charge is in a band. If it is counted, then by HSE06's own states, at +1 and 0, (+1/0) lies 0.01 eV inside the conduction band. The energy of so spread an electron depends on the cell. At its one k-point, the perfect crystal's lowest empty level lies 0.24 eV above the conduction-band bottom, and the electron gains up to 0.08 eV by exchange with itself."], "on_the_method": {"known_error": "Twenty donors' levels were 0.13 eV from measured ones on average, but the eight deeper than 0.1 eV were 0.3 off and the worst 1.2."}}, "run_times": {"this_property": ["Our DFT code, r²SCAN single point (24 atoms, 20 k-points): 15 s on 4 vCPUs (Intel Xeon).", "Our DFT code, HSE06 single point (24 atoms, 32 k-points): 2.3 min on 32 vCPUs (Intel Xeon).", "Our DFT code, r²SCAN single point with band energies (24 atoms, 63 k-points, bands at 4 k-points): 12 s on 16 vCPUs (Intel Xeon).", "Our DFT code, r²SCAN DFPT Γ-point phonons, permittivity and Born charges with their ground state (24 atoms, 48 k-points, further k-points of its own for the field's response): 4.8 min on 16 vCPUs (Intel Xeon).", "pydefect, finite-size charge corrections, 10 runs: 1 to 3 s each on 4 vCPUs (AMD EPYC), summing to 22 s.", "Its runs, timed or not, include those on the perfect crystal, and the semilocal search for the defect's structures."]}}